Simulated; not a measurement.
{"material": "amorphous Al₂Hf₂O₇ on monolayer MoTe₂", "family": "amorphous insulators on monolayer channels", "design": {"channel": "MoTe2", "host": "Al", "guest": "Hf", "share": 0.5, "nitrogen": 0}, "what": "one periodic stack of amorphous Al₂Hf₂O₇ and monolayer MoTe₂, with two interfaces", "formula": "Al28Hf28Mo12H8O102Te24", "method": "A stack is periodic, with one perfect trigonal prismatic sheet of 12 formula units between the two faces of a film of the insulator. The film was melted and quenched alone by the learned potential PET-MAD, with every mass set to 25 u, and four hydrogens on each face, which extra anions balance (two H₂O in an oxide). Restraints kept it within 21 Å, the anions apart, and each hydrogen on an anion near its face. That potential, with D3's dispersion, laid the sheet on the film and set the stack's height. Then r²SCAN+rVV10 relaxed its atoms for up to about eight steps at Γ, and r²SCAN at one other k-point lined up the sheet and the film's middle by the potentials at their atoms. The insulator's edges are medians over 6 cells of the glass alone, which PET-MAD quenched and r²SCAN relaxed. They are from PBE0 with 1/ε∞ of exact exchange, in one snapshot of PET-MAD's zero-point and 300 K vibrations. The sheet is cut from the 2H crystal, as r²SCAN+rVV10 relaxes that. Its edges are the free sheet's in HSE06, each moved as spin–orbit coupling moves r²SCAN's. The code is our DFT code, but for the crystal, the spin–orbit shifts and the glass's ε∞, which are VASP's.", "check_against_measurements": {"summary": "This method failed its check, against 20 barriers for holes by photoemission on MoS₂ and WS₂ of one or more layers. A change of insulator was 1.31 eV off (root mean square), where 0.5 was allowed and predicting no change gives 1.28. The values were 1.0 eV off, and the worst, one each of TiO₂ and ZnO, 2.5 eV. Three changes of channel on silica were 0.95 eV off, against 0.57. Six conduction edges by internal photoemission were from 0.4 eV too low to 1.4 eV too high. These figures are from before hydrogen was tethered to the anions in the melt. The channel's gap, which the barrier for electrons subtracts, is unchecked, as are the density, the permittivity and the bonds.", "properties": {}}, "caveats": ["The barriers rest on the dipoles of the film's faces, which the potential and the assumed amount of hydrogen set, and the standard errors leave that out. The potential feels no long-range field, and nothing keeps a film unpolarised. So a stack's barriers are for the film's middle, between faces whose own can differ by 2 eV. An insulator that is grown on a sheet may meet it quite differently, and its screening of the sheet's gap isn't included.", "A stack has a gap if r²SCAN gives it over 0.3 eV at its one k-point. The others are averaged in, and the mean is unsound if they are the majority.", "By our own rule, a cell is partly crystallised if its cations' strongest Bragg peak is over half a perfect crystal's. Glassy ones have 0.15 to 0.4 of it, and some lie between.", "The hybrid's gaps of these glasses can miss those of real films by about 2 eV either way. Silica's is 9.9 eV against a measured 8.9 (Afanas'ev and Stesmans, 2000).", "The quick quench leaves defects in some films, such as molecules of water, or silicon with under four anions."], "this_stack": {"electron_barrier_ev": 1.894, "hole_barrier_ev": 3.376, "r2scan_gap_at_one_k_point_ev": 1.493}, "mean_of_all_stacks": {"electron_barrier_ev": 1.76, "hole_barrier_ev": 3.509, "percent_with_a_gap": 100.0}, "partly_crystallised": false, "strongest_bragg_peak_of_the_cations": 0.171, "closest_pair_across_without_hydrogen": {"atoms": "Te–O", "angstrom": 3.08}, "hydrogens_on_no_anion": 0, "oxygens_with_two_or_more_hydrogens": 0, "quench_ps": 15.0, "structure_from_learned_potential": {"lattice_angstrom": [[12.271, 0.0, 0.0], [-6.135, 10.627, 0.0], [0.0, 0.0, 25.073]], "sites_fractional": [["Mo", 0.1743, 0.6582, 0.0755], ["Te", 0.8392, 0.3257, 0.0043], ["Te", 0.8432, 0.3255, 0.146], ["Mo", 0.3415, 0.9941, 0.0751], ["Te", 0.0082, 0.6587, 0.0047], ["Te", 0.0078, 0.6598, 0.1469], ["Mo", 0.174, 0.1596, 0.073], ["Te", 0.8413, 0.8248, 0.0016], ["Te", 0.8402, 0.8266, 0.1454], ["Mo", 0.3413, 0.4937, 0.074], ["Te", 0.0071, 0.1591, 0.0008], ["Te", 0.0053, 0.1563, 0.1432], ["Mo", 0.5084, 0.8257, 0.0745], ["Te", 0.1742, 0.4924, 0.0024], ["Te", 0.1734, 0.4908, 0.1459], ["Mo", 0.509, 0.3268, 0.0743], ["Te", 0.1744, 0.992, 0.0026], ["Te", 0.174, 0.9945, 0.1458], ["Mo", 0.6741, 0.6594, 0.074], ["Te", 0.3423, 0.3274, 0.0022], ["Te", 0.3411, 0.3259, 0.1449], ["Mo", 0.8396, 0.9916, 0.0726], ["Te", 0.5079, 0.6596, 0.0021], ["Te", 0.5077, 0.659, 0.1459], ["Mo", 0.6737, 0.1588, 0.0753], ["Te", 0.3409, 0.8262, 0.004], ["Te", 0.3415, 0.8265, 0.1463], ["Mo", 0.8407, 0.4926, 0.0758], ["Te", 0.508, 0.1594, 0.0033], ["Te", 0.5086, 0.161, 0.1469], ["Mo", 0.0076, 0.8267, 0.0747], ["Te", 0.6754, 0.4931, 0.0028], ["Te", 0.6741, 0.4933, 0.1464], ["Mo", 0.0079, 0.3252, 0.0735], ["Te", 0.6726, 0.9927, 0.0023], ["Te", 0.6756, 0.9923, 0.1461], ["O", 0.9391, 0.6194, 0.5254], ["O", 0.0548, 0.2289, 0.86], ["O", 0.6696, 0.7026, 0.6777], ["Hf", 0.2844, 0.9736, 0.6437], ["O", 0.4769, 0.1237, 0.6238], ["Hf", 0.8463, 0.939, 0.5112], ["Al", 0.2235, 0.6825, 0.4056], ["Hf", 0.1839, 0.9311, 0.3977], ["Hf", 0.2362, 0.5351, 0.621], ["Hf", 0.3371, 0.3074, 0.6261], ["O", 0.6654, 0.0423, 0.7383], ["O", 0.9869, 0.9839, 0.8256], ["O", 0.7114, 0.9708, 0.4805], ["Al", 0.006, 0.6885, 0.4648], ["O", 0.3572, 0.5514, 0.4444], ["O", 0.1365, 0.6603, 0.4655], ["O", 0.0353, 0.8676, 0.3419], ["O", 0.4289, 0.2594, 0.3138], ["O", 0.1546, 0.2957, 0.466], ["Al", 0.7219, 0.7742, 0.4168], ["Al", 0.6689, 0.597, 0.5149], ["Al", 0.885, 0.3983, 0.8269], ["O", 0.9122, 0.497, 0.7016], ["O", 0.2303, 0.5462, 0.5335], ["O", 0.3833, 0.7996, 0.4116], ["Al", 0.3932, 0.6068, 0.5168], ["O", 0.1334, 0.2982, 0.3656], ["Al", 0.8432, 0.8428, 0.8179], ["O", 0.6102, 0.0064, 0.3966], ["Hf", 0.0952, 0.924, 0.7851], ["O", 0.771, 0.0641, 0.6539], ["O", 0.4144, 0.6396, 0.5964], ["O", 0.6426, 0.4423, 0.6749], ["O", 0.9873, 0.0656, 0.3335], ["O", 0.1203, 0.9722, 0.6268], ["O", 0.8899, 0.0856, 0.7501], ["O", 0.5861, 0.3103, 0.396], ["Hf", 0.723, 0.9174, 0.7151], ["O", 0.9636, 0.6002, 0.2945], ["Hf", 0.916, 0.3468, 0.3997], ["O", 0.9011, 0.3279, 0.8837], ["O", 0.9311, 0.2937, 0.6483], ["O", 0.5063, 0.6167, 0.3141], ["O", 0.1523, 0.7563, 0.3707], ["O", 0.8545, 0.1451, 0.258], ["O", 0.1607, 0.8119, 0.8211], ["O", 0.291, 0.0386, 0.7883], ["Al", 0.343, 0.4722, 0.7462], ["O", 0.7316, 0.6166, 0.5784], ["O", 0.8127, 0.4386, 0.5972], ["O", 0.4185, 0.4317, 0.688], ["O", 0.0299, 0.3285, 0.7558], ["O", 0.1805, 0.6695, 0.7377], ["Al", 0.1379, 0.5041, 0.7586], ["O", 0.2562, 0.581, 0.3637], ["Hf", 0.5759, 0.0415, 0.6673], ["Al", 0.6395, 0.6152, 0.3334], ["Hf", 0.0613, 0.19, 0.7862], ["O", 0.2226, 0.1712, 0.5614], ["O", 0.5668, 0.1237, 0.3101], ["O", 0.9717, 0.3664, 0.3181], ["Al", 0.0969, 0.5149, 0.4975], ["O", 0.9409, 0.8755, 0.5595], ["Al", 0.2174, 0.4268, 0.4111], ["Al", 0.738, 0.0947, 0.4379], ["Al", 0.8099, 0.6165, 0.8163], ["O", 0.9165, 0.1292, 0.5503], ["O", 0.8805, 0.929, 0.4193], ["O", 0.2266, 0.6606, 0.8819], ["O", 0.5265, 0.2863, 0.7621], ["O", 0.1432, 0.8641, 0.7157], ["Al", 0.5938, 0.5491, 0.7093], ["Hf", 0.1275, 0.9809, 0.5423], ["O", 0.3975, 0.1561, 0.4796], ["Al", 0.0933, 0.6613, 0.8483], ["O", 0.6916, 0.2435, 0.6792], ["O", 0.7354, 0.6923, 0.8506], ["O", 0.0787, 0.5511, 0.6265], ["O", 0.2847, 0.9744, 0.5611], ["O", 0.4986, 0.9886, 0.4836], ["O", 0.9303, 0.7013, 0.639], ["O", 0.1143, 0.073, 0.737], ["O", 0.6825, 0.5035, 0.3249], ["Hf", 0.4693, 0.084, 0.5328], ["O", 0.5374, 0.9745, 0.5893], ["O", 0.1469, 0.2902, 0.245], ["Al", 0.4733, 0.506, 0.4405], ["Hf", 0.3463, 0.202, 0.7517], ["Al", 0.8656, 0.601, 0.5846], ["O", 0.7082, 0.8316, 0.7864], ["Al", 0.9243, 0.4291, 0.6415], ["O", 0.8879, 0.9199, 0.6805], ["Hf", 0.5524, 0.8238, 0.5899], ["O", 0.1024, 0.8641, 0.4697], ["O", 0.4058, 0.9713, 0.704], ["Al", 0.8842, 0.4393, 0.2922], ["O", 0.3659, 0.0238, 0.3798], ["O", 0.5063, 0.5453, 0.5091], ["O", 0.7474, 0.75, 0.4846], ["O", 0.7915, 0.2917, 0.7774], ["Hf", 0.7395, 0.4875, 0.405], ["Hf", 0.8044, 0.3834, 0.5116], ["O", 0.224, 0.3745, 0.5952], ["O", 0.9678, 0.3968, 0.5316], ["O", 0.7098, 0.559, 0.7582], ["O", 0.1931, 0.0983, 0.4002], ["O", 0.7289, 0.8583, 0.5797], ["Al", 0.3557, 0.665, 0.8377], ["O", 0.4542, 0.8606, 0.3122], ["O", 0.0488, 0.1554, 0.6361], ["Al", 0.909, 0.153, 0.6189], ["Hf", 0.6128, 0.3111, 0.6196], ["O", 0.3797, 0.364, 0.4105], ["O", 0.8919, 0.4777, 0.4423], ["O", 0.766, 0.772, 0.3441], ["O", 0.2376, 0.4971, 0.6992], ["Al", 1.0, 0.7059, 0.3438], ["O", 0.4874, 0.6726, 0.8642], ["Hf", 0.8118, 0.7787, 0.6269], ["Hf", 0.2999, 0.8547, 0.7641], ["O", 0.2234, 0.7913, 0.6354], ["O", 0.8946, 0.1688, 0.4079], ["O", 0.3981, 0.8056, 0.8044], ["Hf", 0.0732, 0.6879, 0.6793], ["O", 0.0393, 0.5208, 0.8121], ["O", 0.7492, 0.3559, 0.2539], ["Hf", 0.4002, 0.2135, 0.4073], ["O", 0.9089, 0.6696, 0.4047], ["Hf", 0.7082, 0.393, 0.7435], ["Al", 0.5939, 0.6789, 0.8186], ["O", 0.787, 0.4644, 0.8223], ["Hf", 0.8397, 0.2089, 0.7228], ["Al", 0.9156, 0.9068, 0.351], ["O", 0.2635, 0.3058, 0.7717], ["O", 0.9547, 0.655, 0.8747], ["Al", 0.0503, 0.034, 0.6709], ["Al", 0.5307, 0.876, 0.4541], ["Hf", 0.0519, 0.1391, 0.414], ["O", 0.6255, 0.5891, 0.4075], ["O", 0.0411, 0.0624, 0.4926], ["Hf", 0.4395, 0.7073, 0.3551], ["O", 0.4873, 0.7705, 0.5116], ["O", 0.7677, 0.2454, 0.4557], ["O", 0.6414, 0.2486, 0.5461], ["Hf", 0.1088, 0.2337, 0.5401], ["O", 0.5616, 0.8568, 0.6712], ["O", 0.3161, 0.1656, 0.674], ["O", 0.5072, 0.5762, 0.7649], ["O", 0.4853, 0.3475, 0.5881], ["O", 0.5806, 0.7783, 0.4096], ["Al", 0.4933, 0.0018, 0.3557], ["O", 0.0885, 0.4486, 0.4321], ["O", 0.2724, 0.5313, 0.7969], ["Hf", 0.6168, 0.2993, 0.3103], ["Hf", 0.0145, 0.2287, 0.2983], ["O", 0.9216, 0.766, 0.787], ["O", 0.6989, 0.4817, 0.4852], ["O", 0.7945, 0.3835, 0.3547], ["H", 0.2283, 0.2971, 0.2455], ["H", 0.7833, 0.1578, 0.2607], ["H", 0.4861, 0.8854, 0.2765], ["H", 0.4133, 0.3289, 0.3121], ["H", 0.0168, 0.2774, 0.8728], ["H", 0.8294, 0.2503, 0.8948], ["H", 0.2656, 0.723, 0.91], ["H", 0.9128, 0.6035, 0.9054]]}, "structure_after_r2scan": {"lattice_angstrom": [[12.271, 0.0, 0.0], [-6.135, 10.627, 0.0], [0.0, 0.0, 25.073]], "sites_fractional": [["Mo", 0.1284, 0.5856, 0.0763], ["Te", 0.8047, 0.2608, 0.0119], ["Te", 0.8079, 0.2627, 0.1431], ["Mo", 0.3071, 0.944, 0.0772], ["Te", 0.9726, 0.5968, 0.0042], ["Te", 0.9741, 0.5968, 0.1511], ["Mo", 0.1294, 0.0854, 0.0763], ["Te", 0.8075, 0.7647, 0.0103], ["Te", 0.8064, 0.7641, 0.1439], ["Mo", 0.3076, 0.4448, 0.0765], ["Te", 0.9749, 0.0976, 0.0019], ["Te", 0.9761, 0.098, 0.1503], ["Mo", 0.4904, 0.7639, 0.0771], ["Te", 0.1415, 0.4317, 0.0018], ["Te", 0.1399, 0.4332, 0.1501], ["Mo", 0.4882, 0.2639, 0.0763], ["Te", 0.1402, 0.9297, 0.0027], ["Te", 0.1405, 0.9317, 0.1514], ["Mo", 0.6279, 0.5837, 0.0766], ["Te", 0.3087, 0.2652, 0.0098], ["Te", 0.3096, 0.2652, 0.1422], ["Mo", 0.8084, 0.9449, 0.077], ["Te", 0.4751, 0.5972, 0.0021], ["Te", 0.4746, 0.5962, 0.1512], ["Mo", 0.6258, 0.0817, 0.0775], ["Te", 0.3105, 0.7656, 0.0123], ["Te", 0.3092, 0.7643, 0.143], ["Mo", 0.8065, 0.4419, 0.0775], ["Te", 0.4735, 0.096, 0.0026], ["Te", 0.4737, 0.0979, 0.1516], ["Mo", 0.9861, 0.7647, 0.0775], ["Te", 0.6421, 0.4308, 0.0022], ["Te", 0.6403, 0.4306, 0.1513], ["Mo", 0.9879, 0.2643, 0.0763], ["Te", 0.6417, 0.9306, 0.0025], ["Te", 0.642, 0.9304, 0.152], ["O", 0.9465, 0.6336, 0.5242], ["O", 0.0554, 0.2442, 0.8585], ["O", 0.6764, 0.7161, 0.6762], ["Hf", 0.2915, 0.988, 0.6432], ["O", 0.4841, 0.1379, 0.6237], ["Hf", 0.8548, 0.9513, 0.5101], ["Al", 0.2305, 0.6949, 0.4056], ["Hf", 0.1957, 0.946, 0.3965], ["Hf", 0.2441, 0.5498, 0.6202], ["Hf", 0.3446, 0.3212, 0.625], ["O", 0.6733, 0.0578, 0.7374], ["O", 0.9931, 0.0002, 0.8231], ["O", 0.7184, 0.9811, 0.4797], ["Al", 0.0168, 0.7083, 0.4651], ["O", 0.3642, 0.5626, 0.4436], ["O", 0.1421, 0.673, 0.465], ["O", 0.0441, 0.8805, 0.3422], ["O", 0.4391, 0.2652, 0.3131], ["O", 0.1632, 0.3105, 0.4653], ["Al", 0.7285, 0.7852, 0.4167], ["Al", 0.675, 0.6077, 0.5144], ["Al", 0.891, 0.4145, 0.8273], ["O", 0.9203, 0.5097, 0.6999], ["O", 0.2379, 0.5599, 0.5323], ["O", 0.3902, 0.8085, 0.4124], ["Al", 0.4006, 0.6194, 0.5161], ["O", 0.141, 0.3114, 0.365], ["Al", 0.8497, 0.858, 0.8168], ["O", 0.6173, 0.0177, 0.3966], ["Hf", 0.1021, 0.9389, 0.7838], ["O", 0.7764, 0.0787, 0.6521], ["O", 0.4218, 0.6547, 0.5962], ["O", 0.6491, 0.456, 0.6743], ["O", 0.9955, 0.0763, 0.3348], ["O", 0.1278, 0.9879, 0.6262], ["O", 0.8976, 0.1016, 0.7473], ["O", 0.5974, 0.3218, 0.3952], ["Hf", 0.731, 0.9331, 0.714], ["O", 0.9744, 0.6128, 0.2957], ["Hf", 0.9228, 0.3577, 0.3987], ["O", 0.9155, 0.3595, 0.8865], ["O", 0.9379, 0.3079, 0.6465], ["O", 0.512, 0.6274, 0.3152], ["O", 0.1625, 0.7708, 0.3705], ["O", 0.8564, 0.149, 0.2615], ["O", 0.1656, 0.8256, 0.8199], ["O", 0.2969, 0.0541, 0.7871], ["Al", 0.3492, 0.4874, 0.7457], ["O", 0.7387, 0.6296, 0.5777], ["O", 0.8198, 0.4527, 0.5962], ["O", 0.4251, 0.4448, 0.6876], ["O", 0.037, 0.3439, 0.7544], ["O", 0.1891, 0.6849, 0.7362], ["Al", 0.1441, 0.5195, 0.7579], ["O", 0.2616, 0.5923, 0.3636], ["Hf", 0.5817, 0.0547, 0.6668], ["Al", 0.6463, 0.6263, 0.3329], ["Hf", 0.0662, 0.2044, 0.7855], ["O", 0.2305, 0.1871, 0.5607], ["O", 0.5854, 0.1397, 0.3097], ["O", 0.9825, 0.3784, 0.3176], ["Al", 0.1028, 0.5286, 0.4975], ["O", 0.9496, 0.8889, 0.5583], ["Al", 0.2223, 0.441, 0.4102], ["Al", 0.7472, 0.1054, 0.437], ["Al", 0.8162, 0.6317, 0.8161], ["O", 0.9223, 0.1429, 0.5484], ["O", 0.8888, 0.9394, 0.4198], ["O", 0.229, 0.6703, 0.8811], ["O", 0.5322, 0.3003, 0.7609], ["O", 0.1493, 0.8781, 0.7145], ["Al", 0.6001, 0.5633, 0.7086], ["Hf", 0.1369, 0.9973, 0.542], ["O", 0.4038, 0.1659, 0.4779], ["Al", 0.0987, 0.6757, 0.8482], ["O", 0.6984, 0.2576, 0.6788], ["O", 0.7418, 0.7084, 0.8492], ["O", 0.0875, 0.5668, 0.625], ["O", 0.2927, 0.9896, 0.5608], ["O", 0.5043, 0.9989, 0.4834], ["O", 0.9381, 0.7153, 0.6378], ["O", 0.1212, 0.0885, 0.7353], ["O", 0.6913, 0.5161, 0.3244], ["Hf", 0.4764, 0.0959, 0.5321], ["O", 0.5431, 0.9878, 0.5885], ["O", 0.1512, 0.2816, 0.2458], ["Al", 0.4797, 0.5167, 0.4399], ["Hf", 0.3522, 0.218, 0.7508], ["Al", 0.8728, 0.6148, 0.5834], ["O", 0.7149, 0.8476, 0.7854], ["Al", 0.9337, 0.4444, 0.6393], ["O", 0.8951, 0.9346, 0.679], ["Hf", 0.5607, 0.8385, 0.5888], ["O", 0.1138, 0.8816, 0.4689], ["O", 0.4117, 0.983, 0.7033], ["Al", 0.8974, 0.4524, 0.2912], ["O", 0.3772, 0.037, 0.3776], ["O", 0.5125, 0.5569, 0.5086], ["O", 0.7534, 0.7606, 0.4844], ["O", 0.7994, 0.3071, 0.7774], ["Hf", 0.7473, 0.4995, 0.4042], ["Hf", 0.81, 0.3933, 0.5107], ["O", 0.2322, 0.3895, 0.5943], ["O", 0.975, 0.4109, 0.5321], ["O", 0.7161, 0.5737, 0.7573], ["O", 0.2032, 0.1118, 0.3991], ["O", 0.7369, 0.8718, 0.5788], ["Al", 0.3603, 0.6783, 0.8384], ["O", 0.4618, 0.874, 0.312], ["O", 0.054, 0.1689, 0.6334], ["Al", 0.9136, 0.1663, 0.617], ["Hf", 0.6206, 0.3249, 0.6193], ["O", 0.3903, 0.3753, 0.4095], ["O", 0.8947, 0.4843, 0.4414], ["O", 0.7739, 0.7827, 0.3446], ["O", 0.2445, 0.5115, 0.6983], ["Al", 0.0098, 0.7198, 0.3441], ["O", 0.4936, 0.6875, 0.8636], ["Hf", 0.819, 0.792, 0.6261], ["Hf", 0.3062, 0.869, 0.7641], ["O", 0.2302, 0.8061, 0.634], ["O", 0.9026, 0.1798, 0.4066], ["O", 0.402, 0.8184, 0.8044], ["Hf", 0.0807, 0.7024, 0.6784], ["O", 0.0441, 0.5376, 0.8097], ["O", 0.7631, 0.3703, 0.2527], ["Hf", 0.4114, 0.2266, 0.4053], ["O", 0.9191, 0.682, 0.4053], ["Hf", 0.7146, 0.4078, 0.7432], ["Al", 0.6001, 0.6949, 0.8179], ["O", 0.7915, 0.4788, 0.8211], ["Hf", 0.8467, 0.2258, 0.7217], ["Al", 0.9233, 0.9177, 0.3513], ["O", 0.2688, 0.3209, 0.771], ["O", 0.9595, 0.6702, 0.8734], ["Al", 0.0569, 0.0497, 0.6696], ["Al", 0.5383, 0.8879, 0.4534], ["Hf", 0.0631, 0.1529, 0.4136], ["O", 0.6325, 0.6003, 0.4073], ["O", 0.0499, 0.0777, 0.4921], ["Hf", 0.4463, 0.7198, 0.3547], ["O", 0.4962, 0.7828, 0.5109], ["O", 0.7764, 0.2548, 0.4559], ["O", 0.6475, 0.2603, 0.5458], ["Hf", 0.1154, 0.249, 0.5396], ["O", 0.5698, 0.8713, 0.6701], ["O", 0.3237, 0.1803, 0.6733], ["O", 0.5137, 0.5915, 0.7639], ["O", 0.4927, 0.3603, 0.5874], ["O", 0.5881, 0.7905, 0.4089], ["Al", 0.5055, 0.0173, 0.3539], ["O", 0.0934, 0.4603, 0.4324], ["O", 0.2786, 0.5465, 0.7961], ["Hf", 0.6303, 0.3138, 0.308], ["Hf", 0.0193, 0.2358, 0.2984], ["O", 0.9278, 0.7809, 0.7857], ["O", 0.7054, 0.4927, 0.4848], ["O", 0.8045, 0.3969, 0.3532], ["H", 0.2394, 0.3417, 0.2486], ["H", 0.7797, 0.1525, 0.2641], ["H", 0.4864, 0.8936, 0.2751], ["H", 0.4076, 0.3204, 0.3038], ["H", 0.0185, 0.2915, 0.874], ["H", 0.8481, 0.2969, 0.9078], ["H", 0.2597, 0.7139, 0.9151], ["H", 0.9229, 0.6236, 0.9059]]}, "definitions": "The barrier for holes is the channel's valence edge less the insulator's, and that for electrons is the insulator's conduction edge less the channel's. By our own rule, the glass's valence edge passes over one filled level for every 20 anions, which in oxides usually puts it 0.2 to 0.7 eV under the highest, and with nitrogen can put it further. Its conduction edge passes over up to as many empty levels that are spread over fewer than ten atoms.", "run_times": ["r²SCAN and HSE06 on the channel in our DFT code, 2 runs (3 to 12 atoms): 17 to 235 s each on 16 vCPUs (AMD EPYC, Intel Xeon).", "melt, quench and vibrations of the glass with PET-MAD, 6 runs (110 atoms): 1,183 to 3,055 s each on 4 vCPUs (AMD EPYC, Intel Xeon).", "r²SCAN relaxation of the glass in our DFT code, 6 runs (110 atoms): 103 to 421 s each on 16 vCPUs (AMD EPYC, Intel Xeon).", "levels of the glass in our DFT code, once with HSE06 and twice with dielectric-dependent PBE0, 6 runs (110 atoms): 289 to 497 s each on 16 vCPUs (AMD EPYC).", "melt and quench of the film with PET-MAD, 16 runs (166 atoms): 999 to 2,696 s each on 4 vCPUs (AMD EPYC, Intel Xeon).", "relaxation of the sheet on the film with PET-MAD and D3, 16 runs (202 atoms): 389 to 1,817 s each on 4 vCPUs (AMD EPYC, Intel Xeon).", "r²SCAN+rVV10 relaxation of the stack in our DFT code, 16 runs (202 atoms): 135 to 577 s each on 16 vCPUs (AMD EPYC, Intel Xeon)."]}